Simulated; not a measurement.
{"property": "binding energies and charge levels of a defect pair", "host": "α-quartz SiO₂", "formula": "SiO2", "space_group": "P3_221", "defect": "C on a site of Si next to an interstitial Na", "symbol": "C_Si–Na_i", "method": "The defects' values and the gaps are calculated by DFT, and not measured. The main ones are the hybrid HSE06's, with PBE0's and r²SCAN's beside them where those were obtained. The program is the DFT code (and for some runs version 0.2.0), a plane-wave PAW code, at 420 eV, with one mean-value k-point in each supercell. In every functional the cell is held at r²SCAN's lattice, and the host's sites and the distances between them are r²SCAN's. At each charge r²SCAN relaxed many starts in the small cell (sites, bonds made or broken, spins and random moves), and the best of those in the main cell. HSE06 then relaxed the best few at the charges that might be stable, with further starts where a carrier might settle on one atom. PBE0, whose gap is wider, relaxed HSE06's lowest states again. Charged cells have Kumagai and Oba's correction (Phys. Rev. B 89, 195205), by our own code, with the static permittivity. Band edges are the perfect crystal's in the same functional, a hybrid's from a coarse mesh plus r²SCAN's change to a fine one, and they aren't shifted to the measured gap. As a check of the size, r²SCAN's lowest structures were relaxed again in the large cell. There is no spin–orbit coupling, dispersion term or vibrational energy. Each run's spin is collinear and fixed. Open shells with no net spin were tried only on dangling bonds in a covalent crystal, or where some moments had turned over by themselves. Holes on separate anions were mostly tried only with parallel spins, so their net spin is undecided.", "known_error": "Against 60 measured levels of pairs, most of them in Si and none a deep one in an oxide, this method's HSE06 missed by 0.09 eV on average and by at most 0.42, so close levels or spins may be in the wrong order, and 14 of the 60 came out metastable or at or beyond a band's edge. Against 18 measured binding energies HSE06 missed by 0.21 eV on average and by at most 0.74, nearly always binding too strongly. Other functionals' values weren't checked against measurements. Levels in wide-gap oxides and nitrides are probably less sure, since they move with the share of exact exchange. The large cell moved about 95% of r²SCAN's levels and bindings by 0.09 eV or less, though it tends to move a layered host's further. Searching 61 defects again, with three times the random moves, found a lower state in HSE06 for 5 of them, by 0.2 to 0.5 eV, and at 7 of 183 stable charges.", "definitions": "The two parts are nearest neighbours of their kinds of site, and an interstitial lies beside its partner or on an atom beside it. A binding energy is the separate parts' energy less the pair's, so it's positive where they attract. At a fixed charge the parts share it in the cheapest way that their counted states allow, which may leave a hole (h⁺) or an electron (e⁻) to the crystal. At a given Fermi level each has its own stable charge, and electrons come and go at that level. A neutral defect is the lowest of its neutral state and its charged ones with their carriers given to the crystal, at the band's edge or self-trapped. Each charge has the lowest sites, shape and spin that were found for it, so a level may join states on unlike sites. Levels are thermodynamic. Stable charges, structures and unlabelled values are HSE06's. A level at or just beyond an edge is of a localised state, and may lie inside the real gap, above all where HSE06's is too narrow. Another functional's values are for the same charges, from its own valence band, and may lie outside its own gap. They're left out where no such state was obtained in it, or its lowest isn't counted. A state isn't counted if a carrier has over 30% of its weight spread on the far half of the atoms, so shallow, hydrogen-like levels are missing, and such a donor or acceptor shows as charged across the gap. Nor is one in which the host breaks down at an extreme charge, by joining its anions with more holes than the parts bring or by further atoms leaving their sites, though most that have a milder charge's shape do count, as do most pairs with v_O at +2. Such states weren't searched in full. A state's energy is its cell's less the perfect cell's, with its electrons exchanged at the valence band's top and no reservoir for its atoms. Its nearest atoms are in Å from its middle. An atom's moment is the spin in its share of the cell, which can be a neighbour's dangling bond's. A small v is a vacancy.", "notes_with_values_in_HSE06_unless_they_name_another_method": ["Some of these results are doubtful; see the notes after them."], "band_gap_eV": {"HSE06": 7.78, "PBE0": 8.55, "r2SCAN": 6.6}, "binding_energies": {"at_fixed_charge": [{"reaction": "C_Si(+1) + Na_i(+1) → C_Si–Na_i(+2)", "binding_eV": {"HSE06": -0.45, "PBE0": -0.45, "r2SCAN": -0.41, "r2SCAN_in_the_large_cell": -0.43}}, {"reaction": "C_Si(0) + Na_i(+1) → C_Si–Na_i(+1)", "binding_eV": {"HSE06": 0.26, "PBE0": 0.26, "r2SCAN": 0.28, "r2SCAN_in_the_large_cell": 0.3}}, {"reaction": "C_Si(0) + Na_i(0) → C_Si–Na_i(0)", "binding_eV": {"HSE06": 1.89, "r2SCAN": 1.99}}, {"reaction": "C_Si(0) + Na_i(-1) → C_Si–Na_i(-1)", "binding_eV": {"HSE06": 1.95, "PBE0": 1.96, "r2SCAN": 2.19, "r2SCAN_in_the_large_cell": 2.14}}, {"reaction": "C_Si(0) + Na_i(-1) + e⁻ → C_Si–Na_i(-2)", "binding_eV": {"HSE06": 2.38}}], "by_fermi_level_in_HSE06": [{"fermi_level": "the valence band's top", "reaction": "C_Si(+1) + Na_i(+1) → C_Si–Na_i(+2)", "doubt": "Undecided, since in HSE06 it would move by -0.6 eV with the rearranged states that aren't counted.", "binding_eV": {"HSE06": -0.45}}, {"fermi_level": "mid-gap", "reaction": "C_Si(0) + Na_i(+1) → C_Si–Na_i(+1)", "binding_eV": {"HSE06": 0.26}}, {"fermi_level": "the conduction band's bottom", "reaction": "C_Si(-2) + Na_i(-1) → C_Si–Na_i(-2) + e⁻", "doubt": "Undecided, since in HSE06 it would move by -0.5 eV with the rearranged states that aren't counted.", "binding_eV": {"HSE06": 2.05}}], "between_neutral_defects_in_HSE06": {"binding_eV": {"HSE06": 1.89}, "with_their_carriers_in_the_crystal": []}}, "stable_charges_in_HSE06": [2, 1, 0, -1, -2], "charge_transition_levels": [{"transition": "(+2/+1)", "above_valence_band_eV": {"HSE06": 0.09, "PBE0": 0.49, "r2SCAN": -0.63, "r2SCAN_in_the_large_cell": -0.69}, "below_conduction_band_in_HSE06_eV": 7.69}, {"transition": "(+1/0)", "above_valence_band_eV": {"HSE06": 5.77, "PBE0": 6.16, "r2SCAN": 4.71, "r2SCAN_in_the_large_cell": 4.74}, "below_conduction_band_in_HSE06_eV": 2.02}, {"transition": "(0/-1)", "above_valence_band_eV": {"HSE06": 6.1, "PBE0": 6.5, "r2SCAN": 5.17, "r2SCAN_in_the_large_cell": 5.17}, "below_conduction_band_in_HSE06_eV": 1.68}, {"transition": "(-1/-2)", "above_valence_band_eV": {"HSE06": 7.35, "PBE0": 7.74, "r2SCAN": 6.24, "r2SCAN_in_the_large_cell": 6.2}, "below_conduction_band_in_HSE06_eV": 0.43}], "parts_alone": {"C_Si": {"stable_charges_in_HSE06": [1, 0, -2], "charge_transition_levels": [{"transition": "(+1/0)", "above_valence_band_eV": {"HSE06": 0.8, "PBE0": 1.2, "r2SCAN": 0.06, "r2SCAN_in_the_large_cell": 0.04}, "below_conduction_band_in_HSE06_eV": 6.98}, {"transition": "(0/-2)", "above_valence_band_eV": {"HSE06": 7.62, "PBE0": 8.01, "r2SCAN": 6.61, "r2SCAN_in_the_large_cell": 6.65}, "below_conduction_band_in_HSE06_eV": 0.16}], "levels_of_metastable_charges_between": [{"transition": "(-1/-2)", "above_valence_band_eV": {"HSE06": 7.36, "PBE0": 7.76, "r2SCAN": 6.46, "r2SCAN_in_the_large_cell": 6.46}, "below_conduction_band_in_HSE06_eV": 0.42}]}, "Na_i": {"stable_charges_in_HSE06": [1, -1], "charge_transition_levels": [{"transition": "(+1/-1)", "above_valence_band_eV": {"HSE06": 6.78, "PBE0": 7.18, "r2SCAN": 5.89, "r2SCAN_in_the_large_cell": 5.88}, "below_conduction_band_in_HSE06_eV": 1.0}], "levels_of_metastable_charges_between": [{"transition": "(+1/0)", "above_valence_band_eV": {"HSE06": 7.39, "r2SCAN": 6.42}, "below_conduction_band_in_HSE06_eV": 0.39}, {"transition": "(0/-1)", "above_valence_band_eV": {"HSE06": 6.17, "r2SCAN": 5.37}, "below_conduction_band_in_HSE06_eV": 1.62}]}}, "states": [{"method": "HSE06", "charge": 2, "stable_for_fermi_levels_eV": [0.0, 0.09], "net_spin_μB": 1, "structure": "One C lies 0.83 Å from a 4-fold site of Si, with 3 O at 1.26 to 1.29 Å. One Na lies between the sites, with 6 O at 2.20 to 2.55 Å. Those two atoms are 2.98 Å apart. Its largest moments, in μB, are 0.92 on O.", "energy_eV": {"HSE06": -1099.606}, "of_which_Kumagai_Oba_correction_eV": 1.476, "nearest_atoms": ["C 1.03 -1.06 -0.20", "Na -1.03 1.06 0.20", "O 1.83 -1.15 -1.16", "O 0.26 -2.04 0.02", "O 0.92 0.00 0.54", "O -2.84 2.30 0.06", "O -0.83 -0.06 -1.82"], "next_state_found": {"method": "HSE06", "higher_by_eV": {"HSE06": 0.11}, "net_spin_μB": 1, "structure": "One Na lies between the sites, with 6 O at 2.18 to 2.57 Å. One C lies 0.86 Å from a 4-fold site of Si, with 3 O at 1.26 to 1.30 Å. Those two atoms are 2.98 Å apart. Its largest moments, in μB, are 0.92 on O."}}, {"method": "HSE06", "charge": 1, "stable_for_fermi_levels_eV": [0.09, 5.77], "net_spin_μB": 0, "structure": "One Na lies between the sites, with 6 O at 2.17 to 2.49 Å and 1 C at 2.72 Å. One C lies 0.30 Å from a 4-fold site of Si, with 4 O at 1.35 to 1.42 Å. Those two atoms are 2.72 Å apart.", "energy_eV": {"HSE06": -1099.514}, "of_which_Kumagai_Oba_correction_eV": 0.392, "nearest_atoms": ["Na -1.31 -0.03 0.36", "C 1.31 0.03 -0.36", "O 2.11 0.45 -1.36", "O 2.04 -0.49 0.67", "O 0.39 -0.91 -0.85", "O 0.53 1.10 0.14", "O -3.27 -0.89 0.79"], "next_state_found": {"method": "HSE06", "higher_by_eV": {"HSE06": 0.08}, "net_spin_μB": 0, "structure": "One Na lies between the sites, with 6 O at 2.18 to 2.49 Å, 1 C at 2.71 Å and 1 Si at 2.81 Å. One C lies on a 4-fold site of Si, with 4 O at 1.36 to 1.42 Å. Those two atoms are 2.71 Å apart."}}, {"method": "HSE06", "charge": 0, "stable_for_fermi_levels_eV": [5.77, 6.1], "net_spin_μB": 1, "structure": "One Na lies between the sites, with 6 O at 2.09 to 2.77 Å. One C lies between the sites, with 3 O at 1.32 to 1.38 Å. A 4-fold site of Si is empty, 1.96 Å from the Na and 1.10 Å from the C. Those two atoms are 2.91 Å apart. Its largest moments, in μB, are 0.67 on C.", "energy_eV": {"HSE06": -1093.748}, "of_which_Kumagai_Oba_correction_eV": 0, "nearest_atoms": ["Na -1.45 0.17 0.69", "C 1.11 -0.40 -0.57", "O 1.61 0.64 -1.20", "O 1.26 -0.42 0.79", "O -0.17 -0.76 -0.95", "O -0.47 1.96 0.23"], "next_state_found": {"method": "HSE06", "higher_by_eV": {"HSE06": 0.06}, "net_spin_μB": 1, "structure": "One Na lies between the sites, with 6 O at 2.08 to 2.72 Å. One C lies between the sites, with 3 O at 1.32 to 1.38 Å. A 4-fold site of Si is empty, 1.96 Å from the Na and 1.08 Å from the C. Those two atoms are 2.88 Å apart. Its largest moments, in μB, are 0.67 on C and 0.10 on O."}}, {"method": "HSE06", "charge": -1, "stable_for_fermi_levels_eV": [6.1, 7.35], "net_spin_μB": 0, "structure": "One O lies between the sites, with 2 Si at 1.61 to 1.85 Å and 1 Na at 2.22 Å. One Na lies between the sites, with 4 O at 2.09 to 2.55 Å and 1 C at 2.49 Å. One C lies 0.75 Å from a 4-fold site of Si, with 2 O at 1.30 to 1.33 Å and 1 Na at 2.49 Å. A 2-fold site of O is empty, 1.51 Å from the O, 1.29 Å from the Na and 1.87 Å from the C. Of the host's other atoms, these have drawn together: Si–Si from 3.06 to 2.51 Å.", "energy_eV": {"HSE06": -1087.645}, "of_which_Kumagai_Oba_correction_eV": 0.3, "nearest_atoms": ["O -0.98 -1.23 -0.06", "Na 1.11 -0.45 -0.13", "C -0.07 1.75 -0.09", "O 0.33 2.88 0.43", "O -0.64 2.06 -1.25", "Si -1.37 -1.04 1.50", "Si -1.97 -2.77 -0.23", "O 2.27 1.13 -0.85", "O -2.36 -2.32 1.40"], "next_state_found": {"method": "HSE06", "higher_by_eV": {"HSE06": 0.06}, "net_spin_μB": 0, "structure": "One Na lies between the sites, with 5 O at 2.09 to 2.58 Å. One C lies between the sites, with 3 O at 1.39 to 1.51 Å. A 4-fold site of Si is empty, 1.67 Å from the Na and 1.39 Å from the C. Those two atoms are 2.86 Å apart."}}, {"method": "HSE06", "charge": -2, "stable_for_fermi_levels_eV": [7.35, 7.78], "net_spin_μB": 1, "structure": "One O lies between the sites, with 1 C at 1.17 Å, 7 O at 2.65 to 3.23 Å, 3 Si at 2.77 to 3.16 Å and 1 Na at 2.86 Å. One Na lies between the sites, with 4 O at 2.05 to 2.44 Å. One C lies 0.33 Å from a 2-fold site of O, with 1 O at 1.17 Å and 1 Si at 1.85 Å. A 4-fold site of Si is empty, 1.59 Å from the O, 1.36 Å from the Na and 1.62 Å from the C. Its largest moments, in μB, are 0.53 on C, 0.27 on O and 0.12 on Si.", "energy_eV": {"HSE06": -1080.29}, "of_which_Kumagai_Oba_correction_eV": 1.358, "nearest_atoms": ["O -0.17 1.10 -0.45", "Na 0.80 -1.07 1.14", "C -0.68 0.22 -1.03", "Si -2.45 -0.08 -1.48", "O -1.11 -1.87 0.55", "O 0.20 0.71 2.14", "O 2.13 -0.88 -0.42"], "next_state_found": {"method": "HSE06", "higher_by_eV": {"HSE06": 0.25}, "net_spin_μB": 1, "structure": "One Na lies between the sites, with 5 O at 2.06 to 2.64 Å. One C lies between the sites, with 2 O at 1.38 to 1.40 Å and 1 Si at 2.00 Å. A 4-fold site of Si is empty, 1.57 Å from the Na and 2.02 Å from the C. Those two atoms are 3.32 Å apart. Its largest moments, in μB, are 0.73 on C."}}], "search": {"charges_tried": [-3, -2, -1, 0, 1, 2, 3], "r2SCAN_relaxations_in_the_small_cell": 500, "r2SCAN_relaxations_in_the_main_cell": 53, "HSE06_relaxations": 26}, "host_crystal": {"lattice": "relaxed in r²SCAN", "primitive_cell_Å": ["4.9208 0.0000 0.0000", "-2.4604 4.2615 0.0000", "0.0000 0.0000 5.4165"], "atoms_Å": ["Si 2.3079 0.0000 3.6110", "Si -1.1539 1.9987 1.8055", "Si 1.3064 2.2628 0.0000", "O -1.0889 3.1153 2.9720", "O 0.3069 1.7608 1.1665", "O 0.7820 3.6469 4.7775", "O 3.2424 0.6146 2.4444", "O 1.3715 1.1462 4.2499", "O 2.7673 2.5007 0.6389"], "static_permittivity_in_r2SCAN_xx_yy_zz": [4.4, 4.4, 4.6], "supercells": {"small": {"atoms": 72, "nearest_image_Å": 10.1}, "main": {"atoms": 144, "nearest_image_Å": 13, "matrix": [[-2, 1, 0], [-2, -3, 0], [2, 1, 2]], "k_point": [0.23, -0.23, -0.25]}, "large": {"atoms": 288, "nearest_image_Å": 16.9}}}, "notes_on_the_results": {"notes_with_values_in_HSE06_unless_they_name_another_method": ["C_Si–Na_i(-1) has more of the host's atoms off their sites than at +1, so its further carriers may be held by the rearranged host as much as by the defect.", "C_Si–Na_i(-2) has more of the host's atoms off their sites than at +1, so its further carriers may be held by the rearranged host as much as by the defect.", "C_Si–Na_i(-2) has more electrons than such parts usually hold, near the conduction band, so some may be the host's own.", "In r²SCAN, at some Fermi levels, the atoms of C_Si–Na_i are lower as another defect of charge -3, which isn't counted. There: One O lies between the sites, with 1 C at 1.22 Å, 1 Na at 2.38 Å, 3 Si at 2.75 to 3.13 Å and 7 O at 2.86 to 3.20 Å. One O lies between the sites, with 2 Si at 1.60 to 1.86 Å and 1 Na at 2.15 Å. One Na lies between the sites, with 5 O at 2.07 to 2.64 Å. One C lies 0.93 Å from a 2-fold site of O, with 1 O at 1.22 Å and 2 Si at 1.97 to 2.12 Å. A 4-fold site of Si is empty, 1.47 Å from the O, 2.60 Å from the O and 1.09 Å from the Na. A 2-fold site of O is empty, 1.64 Å from the O, 1.42 Å from the O and 1.84 Å from the Na. The two empty sites are 1.62 Å apart. Of the host's other atoms, these have drawn together: Si–Si from 3.06 to 2.49 Å.", "C_Si(-2) has more electrons than such parts usually hold, near the conduction band, so some may be the host's own.", "C_Si(-2) has a state in which atoms of the host have left their sites, which isn't counted, whether the host or a guest holds the further electrons. It would lie under the more positive charges for a Fermi level above 7.39 eV. The state that is given lies 0.45 eV above it.", "C_Si(+2) has a state in which atoms of the host have joined or left their sites, which isn't counted, whether the host or a guest holds the further holes. It would lie under the less positive charges for a Fermi level below 0.59 eV.", "Na_i(-1) has more of the host's atoms off their sites than at +1, so its further carriers may be held by the rearranged host as much as by the defect."]}, "run_times": ["search of many r²SCAN relaxations, four at a time, in the small cell, 10 runs (72 to 73 atoms): 800 to 1,930 s each on 16 vCPUs (AMD EPYC).", "r²SCAN relaxation, in the main cell, 54 runs: 29 to 215 s each on 8 vCPUs (AMD EPYC, Intel Xeon).", "HSE06 band edges, in the primitive cell (9 atoms): 14 s on 32 vCPUs (AMD EPYC).", "r²SCAN band edges, in the primitive cell, 2 runs (9 atoms): 5 to 16 s each on 32 vCPUs (AMD EPYC).", "HSE06 relaxation, in the main cell, 27 runs: 5 to 22 s each on one H100.", "r²SCAN relaxation, in the large cell: 27 s on 32 vCPUs (AMD EPYC).", "r²SCAN relaxation, in the large cell, 5 runs: 7 to 10 s each on one H100.", "PBE0 relaxation, in the main cell, 6 runs: 5 to 9 s each on one H100.", "PBE0 band edges, in the primitive cell (9 atoms): 12 s on 32 vCPUs (AMD EPYC)."]}